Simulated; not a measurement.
{"formula": "LaTiO3", "space_group": "Pnma", "property": "barrier to an ion's migration", "of": {"ion": "La", "charge": 3, "mechanism": "vacancy", "path": "the easiest that leads in all three directions"}, "method": {"name": "r²SCAN+U (U = 1.4 eV on Ti) in a supercell, on paths from nudged elastic bands in the learned potential PET-OMat", "program": "The DFT code, with UPET 0.3.1 and ASE 3.30 for the paths"}, "notes": ["The barrier is the least energy, above the lowest form of one isolated vacancy, at which the hops that were found join into one network in three directions. The energy to make the vacancy, its binding to other defects, and zero-point motion are left out.", "The supercell has 80 atoms and repeats every 11.2 Å, with the crystal's lattice held. The vacancy is made by removing La³⁺, against a uniform background charge, so no polaron goes with it. A real vacancy may take a lower charge than that.", "The potential's own values and the size corrections come from structures that the learned potential PET-OMat relaxed and DFT didn't. The potential was trained on PBE, and has no notion of charge.", "Each energy has its own size correction, for the strain between the defect and its periodic copies, which the potential finds in a cell of 320 atoms. By a sum over point charges, the charge's interaction with its copies makes the barrier too high by about 1.9 eV divided by the static permittivity, which wasn't calculated.", "PET-OMat takes no spins as input, and learned mostly from parallel ones.", "Fixed settings of the search for hops, unless a run says otherwise: BFGS relaxes the defect's forms to 0.015 eV/Å or for 150 steps, whichever comes first. A band starts with 5 to 9 images between its ends, and has springs of 1 eV/Å² and the improved tangent. FIRE moves it to 0.3 eV/Å or for 25 steps, and then, with its top image climbing and looser limits for the others, to 0.04 eV/Å or for 80 steps. A band that passes a resting place is split there. A top image that hasn't settled is then moved on its own, by BFGS. A hop is given up if its ends relax to other places, if over 0.12 eV/Å is left on its top image, or if an atom jumps over 2.2 Å between images. In a larger cell BFGS relaxes each form and saddle to 0.01 eV/Å or for 110 steps, with a saddle kept from moving along its band. Any band still running 120 minutes into the search is stopped, and so is any relaxation at 180 minutes.", "Fixed settings of DFT's correction of a hop: it takes up to 10 quasi-Newton steps, which start from the potential's force constants and move no atom over 0.2 Å. They end once the next is predicted to change the energy by under 0.02 eV, or 0.06 after the last that is allowed, and that change is added. A saddle whose first forces reach 0.15 eV/Å (rms) is also tested by a step off it, if any step is left.", "The remaining notes are on the crystal's structure and ground state.", "r²SCAN+U can choose the wrong magnetic order, or give one to a crystal that really has none.", "A U can give moments to a compound with one d electron that really has none, as it does the metal SrVO₃, and VO₂, whose ions really pair."], "caution": "Some of these results are doubtful; see the notes after them.", "structure": {"cell": {"a": 5.637, "b": 7.963, "c": 5.621}, "sites": [["La", "4c", 0.0517, 0.25, 0.4922], ["Ti", "4a", 0, 0, 0], ["O", "4c", 0.4907, 0.25, 0.585], ["O", "8d", 0.1999, 0.5424, 0.7093]], "relaxed_in": "r²SCAN+U (U = 1.4 eV on Ti)", "starting_structure": "a measured one from the Crystallography Open Database"}, "values": {"barrier_in_all_three_directions_eV": 2.81, "hops_calculated_in_DFT": [{"between": "two La sites", "length_Å": 4.04, "direction": "along ⟨101⟩", "saddle_above_the_lowest_form_eV": 2.63}, {"between": "two La sites", "length_Å": 4.02, "saddle_above_the_lowest_form_eV": 2.81}], "neighbours_of_the_moving_ion": {"at_the_limiting_saddle": "4 O at 2.26 to 2.40 Å and 4 Ti at 2.98 Å", "nearest_other_atom_there": "O at 3.05 Å", "nearest_O_there_had_they_not_moved": "1.66 to 2.38 Å", "nearest_O_when_it_is_on_its_lattice_site": "8 at 2.40 to 2.76 Å"}, "size_correction_in_the_barrier_eV": -0.12, "by_the_learned_potential_alone": {"barrier_in_all_three_directions_eV": 2.44, "energies_along_the_limiting_hop_without_size_correction_eV": [0.0, 0.27, 0.92, 1.97, 2.56, 1.98, 0.92, 0.26, 0.0], "limiting_hop_bows_by_Å": 0.1}}, "ground_state": {"method": "r²SCAN+U", "program": "dft", "energy_above_hull_meV_per_atom": 0, "magnetic_order": "antiferromagnetic"}, "notes_on_the_results": {"notes": ["The supercell's net moment is 0.0 μB with the vacancy at rest, and 0.0 at the saddle. Each was started from one pattern of spins, and other states of the spins or orbitals, which weren't searched, could shift the barrier.", "On the potential's vacancy and saddle, r²SCAN+U found forces of 0.41 eV/Å (rms). Relaxing them in r²SCAN+U moved atoms by up to 0.14 Å. That took 2 steps for the vacancy and 4 steps for the saddle.", "The easiest path, which crosses the crystal along a, takes 2.63 eV, by a calculation that rests partly on structures which only the potential relaxed.", "In the supercell the potential has 2.63 eV for the saddle that limits its own easiest path, and on the same structures, with no atom moved, a second potential, MACE-MPA-0, has 2.99 eV.", "The search follows a limited number of forms and hops, and can miss a lower path. Of 6 candidate hops, 3 were followed to a saddle.", "The remaining notes are on the crystal's structure and ground state.", "The lowest calculated mixture of competing phases rests on the fitted energy of Ti, with which that metal's compounds are usually off by 0.1 eV for each of its atoms, and seldom by over 0.3. Alloys and other metal-rich compounds of Ti are left out in r²SCAN+U, and one of them might lower the mixture."]}, "run_times": {"this_property": ["The learned potential PET-OMat, relaxations and nudged elastic bands for a vacancy's hops (79 atoms, at least 3 paths, minima and saddles relaxed again with 319 atoms): 2.6 min on 16 vCPUs (AMD EPYC).", "The learned potential PET-OMat, finite-difference Hessian to precondition DFT's steps, 3 runs (79 atoms): 45 to 53 s each on 4 vCPUs, summing to 2.5 min.", "r²SCAN+U single point, 14 runs (79 atoms, 1 k-point, spin-polarised, charged cell): 90 s to 2.2 min each on 4 vCPUs (AMD EPYC), summing to 25 min.", "Together these used 2.6 vCPU-hours."]}}